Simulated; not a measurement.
{"formula": "Ga4SnO7", "space_group": "Pmn2_1", "property": "elastic stiffness", "method": {"name": "r²SCAN, from the stresses under strains of about 1% with the atoms relaxed, at 0 K", "program": "dft", "known_error": "In our tests of r²SCAN on semiconductors and insulators without moments, the bulk modulus was typically 6% from the measured one (167 crystals), and the shear modulus 4%, mostly too high (57)."}, "notes": ["The constants are the independent ones, in Voigt's notation, with x along a and y in the plane of a and b.", "The first three moduli are a polycrystal's, as Hill's means of Reuss's and Voigt's bounds, and they give the sound speeds and the Debye temperature. The hydrostatic bulk modulus is a single crystal's, in the limit of zero pressure. The minimum conductivity is Cahill's estimate of what vibrations alone would carry in the same solid fully disordered, at high temperature, and isn't the crystal's.", "An elastically stable crystal can still have unstable vibrations.", "The values leave out spin–orbit coupling.", "The remaining notes are on the crystal's structure and ground state.", "The gap in r²SCAN is typically 20 to 30% too narrow, by our tests."], "structure": {"cell": {"a": 12.953, "b": 5.329, "c": 5.065}, "sites": [["Ga", "4b", 0.1195, 0.1704, 0], ["Ga", "4b", 0.2441, 0.681, 0.0185], ["Sn", "2a", 0, 0.6689, 0.3467], ["O", "2a", 0, 0.329, 0.1061], ["O", "4b", 0.1188, 0.8344, 0.0965], ["O", "4b", 0.1425, 0.1784, 0.651], ["O", "4b", 0.2253, 0.3591, 0.1608]], "relaxed_in": "r²SCAN", "starting_structure": "a calculated one from the Alexandria database"}, "values": {"bulk_modulus_GPa": 43.0, "shear_modulus_GPa": 25.6, "young_modulus_GPa": 64.2, "poisson_ratio": 0.25, "elastically_stable": true, "elastic_constants_GPa": {"C11": 98.3, "C12": 31.1, "C13": 17.0, "C22": 103, "C23": 16.0, "C33": 68.0, "C44": 14.3, "C55": 20.5, "C66": 33.3}, "density_g_per_cm3": 4.84, "hydrostatic_bulk_modulus_GPa": 41.7, "bulk_modulus_bounds_GPa": [41.7, 44.2], "shear_modulus_bounds_GPa": [23.9, 27.3], "universal_anisotropy_index": 0.77, "bulk_over_shear_modulus": 1.68, "young_moduli_along_x_y_z_GPa": [86.7, 91.8, 63.9], "linear_compressibilities_along_x_y_z_per_TPa": [6.25, 5.97, 11.7], "longitudinal_sound_speed_km_per_s": 3.99, "transverse_sound_speed_km_per_s": 2.3, "mean_sound_speed_km_per_s": 2.56, "debye_temperature_K": 311, "minimum_lattice_thermal_conductivity_W_per_m_K": 0.8}, "ground_state": {"method": "r²SCAN", "program": "dft", "energy_above_hull_meV_per_atom": 95, "magnetic_order": "none"}, "run_times": {"this_property": ["r²SCAN relaxation in a fixed cell for the elastic constants, 7 runs (24 atoms, 60 k-points): from 21 s (3 steps) to 43 s (5 steps) on 16 vCPUs (AMD EPYC), summing to 4.1 min."]}}